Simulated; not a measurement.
{"formula": "Ag2NiGeS4", "space_group": "P1", "property": "electric field gradients and quadrupole couplings", "method": {"name": "r²SCAN", "program": "our DFT code", "known_error": "In our tests on 74 crystals, none a known magnet or with a U, 83 quadrupole couplings lay typically 10% from the measured ones, but small ones can be far off, and in four salts with nearly degenerate d orbitals Fe's Mössbauer splittings were mostly 1.6 to 3 times too large."}, "notes": ["The gradients are for atoms at rest. Vzz is the tensor's principal value of largest size. A coupling is the size of eQVzz/h, for the isotope's tabulated quadrupole moment Q (Stone, IAEA, INDC(NDS)-0833, 2021). A site's number counts its element's sites in the structure's order.", "The gradient at Ni is less sure than the known error says. In our repeats of gradients over 0.3 × 10²¹ V/m² that passed our other checks, our DFT code's and VASP's sizes differed by over a quarter at 17 of 48 sites of Ni and 12 of 44 of Ir, against 4% of all others.", "The gradients are those of the magnetic state, whose order, uneven filling of the orbitals or slight distortion can give a site a gradient or an asymmetry that the structure's symmetry forbids. Where it makes a site's atoms differ, the largest is given. An NQR line leaves out the hyperfine field of that order, which would split it.", "The remaining notes are on the crystal's structure and ground state.", "r²SCAN can choose the wrong magnetic order, or give one to a crystal that really has none."], "caution": "The crystal's structure or ground state is in some doubt; see the notes after the results.", "values": {"sites": {"Ag1": {"Vzz_1e21_V_per_m2": 3.33, "asymmetry": 0.17}, "Ag2": {"Vzz_1e21_V_per_m2": 7.26, "asymmetry": 0.16}, "Ni": {"Vzz_1e21_V_per_m2": 6.06, "asymmetry": 0.63, "isotope": "61Ni", "quadrupole_coupling_size_MHz": 23.8, "highest_NQR_line_MHz": 12.6}, "Ge": {"Vzz_1e21_V_per_m2": 0.76, "asymmetry": 0.65, "isotope": "73Ge", "quadrupole_coupling_size_MHz": 3.6, "highest_NQR_line_MHz": 0.578}, "S1": {"Vzz_1e21_V_per_m2": 12.5, "asymmetry": 0.27, "Vzz_axis": "towards a neighbouring Ge", "isotope": "33S", "quadrupole_coupling_size_MHz": 20.9, "highest_NQR_line_MHz": 10.6}, "S2": {"Vzz_1e21_V_per_m2": 12.5, "asymmetry": 0.2, "Vzz_axis": "towards a neighbouring Ge", "isotope": "33S", "quadrupole_coupling_size_MHz": 20.9, "highest_NQR_line_MHz": 10.5}, "S3": {"Vzz_1e21_V_per_m2": 11.9, "asymmetry": 0.38, "Vzz_axis": "towards a neighbouring Ge", "isotope": "33S", "quadrupole_coupling_size_MHz": 20.0, "highest_NQR_line_MHz": 10.2}, "S4": {"Vzz_1e21_V_per_m2": 11.9, "asymmetry": 0.53, "Vzz_axis": "towards a neighbouring Ge", "isotope": "33S", "quadrupole_coupling_size_MHz": 19.9, "highest_NQR_line_MHz": 10.4}}}, "structure": {"cell": {"a": 5.552, "b": 5.744, "c": 6.432, "alpha": 65.47, "beta": 65.23, "gamma": 89.07}, "sites": [["Ag", "1a", 0, 0, 0], ["Ag", "1a", 0.2428, 0.7345, 0.5073], ["Ni", "1a", 0.4727, 0.5144, 0.9991], ["Ge", "1a", 0.7551, 0.2625, 0.4943], ["S", "1a", 0.1318, 0.166, 0.2567], ["S", "1a", 0.435, 0.9021, 0.732], ["S", "1a", 0.6397, 0.5945, 0.2348], ["S", "1a", 0.8254, 0.3792, 0.7589]], "relaxed_in": "r²SCAN", "starting_structure": "a calculated one from the Alexandria database"}, "ground_state": {"method": "r²SCAN", "program": "our DFT code", "energy_above_hull_meV_per_atom": 16, "magnetic_order": "antiferromagnetic"}, "notes_on_the_results": {"notes": ["By Löwdin's projections, S1's p orbital along the axis of Vzz holds 1.34 electrons, and the two across it 1.73 each on average; S2's p orbital along the axis of Vzz holds 1.36 electrons, and the two across it 1.72 each on average; S3's p orbital along the axis of Vzz holds 1.34 electrons, and the two across it 1.71 each on average. These counts move charge from anions to cations, so they compare only between sites with like neighbours, and to about 0.03 electron. In our tests such counts followed large changes of a gradient, but not always those of about 10%.", "The remaining notes are on the crystal's structure and ground state.", "The crystal's relaxation began in space group I-4 with 8 atoms in the primitive cell, and didn't keep that symmetry.", "Without a U, the gap in r²SCAN of a compound with moments on an open d shell can be several times too narrow."]}, "run_times": {"this_property": ["Our DFT code, r²SCAN single point with electric field gradients (16 atoms, 140 k-points, spin-polarised): 7.0 min on 4 vCPUs (Intel Xeon).", "Our DFT code, r²SCAN single point (16 atoms, 140 k-points, spin-polarised): 9.4 min on 4 vCPUs (Intel Xeon).", "Together these used 66 vCPU-minutes."]}}